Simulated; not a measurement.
{"formula": "SbOSe", "space_group": "C2", "property": "phonon spectrum", "method": {"name": "harmonic phonons by finite displacements in r²SCAN+rVV10", "program": "Our DFT code for the forces and phonopy 4.13 for the interpolation, with our own scripts for the force constants and sums", "known_error": "In our tests of r²SCAN, 11 of 136 crystals with a measured structure had an imaginary mode, and in 7 crystals whose lowest mode was at 20i to 73i cm⁻¹, VASP's lay within 9 cm⁻¹ of it."}, "notes": ["The force constants are from frozen waves at 6 distinct wavevectors, on a superlattice that is at least 7 Å across. One further wave was calculated apart, and the interpolation doesn't use it.", "The LO–TO splitting is from Born charges and ε∞ found by perturbation theory in our DFT code with r²SCAN.", "The optical frequencies at Γ are without the shift of the longitudinal modes.", "The dispersion's lines are in the reciprocal axes of the conventional cell, and run from Γ up to the wave that doubles the primitive cell. A point with * is interpolated, which is least sure for the lowest branches, and can make a real mode imaginary. At ζ = 0 the longitudinal modes have their shift for that direction. On a superlattice under 10 Å across, a low mode with * can be off by half or more, as one was in our test of HfVGe. Here the interpolation may well make the lowest modes too soft.", "A negative frequency is an imaginary one.", "Wavevectors q are in the reciprocal axes of the conventional cell.", "The values leave out spin–orbit coupling."], "caution": "Some of these results are doubtful; see the notes after them.", "values": {"has_imaginary_modes": null, "highest_frequency_cm-1": 665, "optical_frequencies_at_gamma_cm-1": [63, 67, 90, 95, 123, 161, 167, 195, 220, 281, 293, 414, 432, 533, 590], "highest_longitudinal_frequency_at_gamma_cm-1": 665, "frequencies_at_zone_boundary_cm-1": {"q = (1, 0, 0)": [11, 35, 35, 63, 79, 91, 95, 118, 164, 177, 193, 219, 278, 318, 413, 433, 532, 662], "q = (0, 0, 1/2)": [34, 48, 59, 66, 75, 80, 89, 125, 165, 173, 203, 219, 280, 295, 404, 459, 530, 575], "q = (1, 0, 1/2)": [46, 55, 60, 63, 81, 86, 96, 114, 168, 182, 187, 220, 277, 308, 403, 459, 530, 584], "q = (1/2, 1/2, 1/2)": [46, 51, 64, 73, 86, 94, 97, 129, 136, 178, 185, 254, 258, 282, 423, 426, 559, 564], "q = (1/2, 1/2, 0)": [62, 64, 75, 84, 87, 97, 100, 139, 140, 171, 179, 266, 270, 283, 427, 427, 555, 556]}, "dispersion_cm-1": {"(ζ, 0, 0)": {"ζ = 0": [0, 0, 0, 63, 68, 91, 95, 126, 161, 182, 195, 220, 281, 313, 414, 433, 533, 661], "ζ = 1/4*": [5, 9, 22, 60, 68, 91, 96, 125, 162, 181, 195, 219, 281, 314, 414, 433, 533, 661], "ζ = 1/2*": [9, 18, 41, 55, 71, 91, 98, 122, 163, 180, 194, 219, 279, 316, 413, 433, 533, 661], "ζ = 3/4*": [11, 26, 43, 59, 75, 91, 97, 119, 164, 178, 193, 219, 278, 317, 413, 433, 532, 661], "ζ = 1": [11, 35, 35, 63, 79, 91, 95, 118, 164, 177, 193, 219, 278, 318, 413, 433, 532, 662]}, "(0, ζ, 0)": {"ζ = 0": [0, 0, 0, 63, 67, 90, 105, 123, 167, 195, 205, 246, 281, 293, 432, 442, 566, 590], "ζ = 1/4*": [32, 45, 46, 73, 79, 96, 102, 128, 173, 176, 188, 261, 280, 281, 427, 437, 562, 571], "ζ = 1/2*": [61, 67, 72, 86, 90, 93, 101, 137, 143, 172, 178, 266, 270, 284, 427, 427, 554, 558], "ζ = 3/4*": [24, 43, 59, 68, 86, 93, 98, 131, 161, 172, 195, 250, 275, 298, 428, 430, 549, 593], "ζ = 1": [11, 35, 35, 63, 79, 91, 95, 118, 164, 177, 193, 219, 278, 318, 413, 433, 532, 662]}, "(0, 0, ζ)": {"ζ = 0": [0, 0, 0, 63, 67, 91, 95, 123, 161, 173, 195, 220, 281, 301, 414, 454, 533, 600], "ζ = 1/8*": [-13, 12, 23, 61, 69, 91, 95, 123, 162, 172, 197, 219, 281, 300, 412, 455, 532, 596], "ζ = 1/4*": [-6, 28, 39, 62, 73, 89, 95, 124, 164, 172, 200, 219, 280, 298, 408, 457, 531, 587], "ζ = 3/8*": [28, 41, 50, 65, 76, 84, 91, 125, 165, 172, 202, 219, 280, 296, 405, 458, 530, 579], "ζ = 1/2": [34, 48, 59, 66, 75, 80, 89, 125, 165, 173, 203, 219, 280, 295, 404, 459, 530, 575]}}, "density_of_states": {"bin_width_cm-1": 40, "percent_of_modes": [5, 17, 16, 7, 14, 3, 8, 6, 0, 0, 9, 2, 0, 6, 4, 1, 0], "percent_imaginary": 0.7}, "mean_frequency_cm-1": null, "zero_point_energy_meV_per_atom": null, "vibrational_entropy_J_per_K_mol_atoms": null, "isochoric_heat_capacity_J_per_K_mol_atoms": null}, "structure": {"cell": {"a": 14.984, "b": 3.969, "c": 4.316, "beta": 98.02}, "sites": [["Sb", "4c", 0.1641, 0, 0.3285], ["O", "4c", 0.2494, 0.8895, 0.7155], ["Se", "4c", 0.07, 0.417, 0.6622]], "relaxed_in": "r²SCAN+rVV10", "starting_structure": "a calculated one from the Alexandria database"}, "ground_state": {"method": "r²SCAN+rVV10", "program": "our DFT code", "energy_above_hull_meV_per_atom": 116, "magnetic_order": "none"}, "notes_on_the_results": {"notes": ["It isn't settled whether any mode is imaginary. Although no mode is imaginary at the wavevectors that were calculated, the interpolation makes 0.7% of the modes between them imaginary, down to 23i cm⁻¹. Calculated directly at q = (2/5, 0, −1/5), where it gave 21i, the lowest mode is 26 cm⁻¹. At its other dips, calculated directly, the lowest mode is 28 cm⁻¹ at q = (7/8, 1/8, 0).", "The zone's boundary is listed only where a wave doubles the cell. The softest mode there has 59% of its kinetic energy on Sb and 36% on Se, and moves the atoms mostly along b.", "The sums over the modes don't count as values, since they need every mode to be real, which is in doubt. With every imaginary mode, which is 0.7% of all, taken as a real one of the same size, the sums over the zone give a mean frequency of 218 cm⁻¹, a zero-point energy of 40.5 meV per atom, and at 298 K an entropy of 33.8 and a heat capacity of 22.0 J/(K·mol of atoms). The lowest gap in the spectrum runs from 105 to 114 cm⁻¹.", "The remaining notes are on the crystal's structure and ground state.", "At its size, the gap in r²SCAN+rVV10 is typically 20 to 40% too narrow, by our tests, and can be under half the real one."]}, "run_times": {"this_property": ["Our DFT code, r²SCAN+rVV10 single point, 21 runs (6 atoms): from 10 s to 43 s (both of those: 192 k-points) on 4 vCPUs, summing to 7.5 min.", "Our DFT code, r²SCAN+rVV10 single point, 90 runs: from 6 s (12 atoms, 96 k-points) to 94 s (48 atoms, 24 k-points) on 16 vCPUs, summing to 31 min.", "Our DFT code, r²SCAN DFPT permittivity and Born charges with their ground state (6 atoms, 196 k-points, further k-points of its own for the field's response): 23 s on 16 vCPUs (AMD EPYC).", "phonopy, phonon spectrum and thermal properties from given force constants (6 atoms): 3 s on 4 vCPUs (AMD EPYC).", "phonopy, phonon density of states from given force constants (6 atoms): 2 s on 4 vCPUs (AMD EPYC).", "phonopy, phonon dispersion from given force constants (6 atoms): 2 s on 4 vCPUs (AMD EPYC).", "Together these used 8.8 vCPU-hours."]}}